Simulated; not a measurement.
{"formula": "C10H12O3", "space_group": "P2_1", "property": "effective masses", "method": {"name": "r²SCAN+rVV10 without spin–orbit coupling or phonons, as the bare bands' conductivity masses, averaged over each edge's carriers at 300 K", "program": "The DFT code and BoltzTraP2 26.3.1"}, "notes": ["A carrier's mass is the harmonic mean over directions.", "The distance to the next band is the least at one k-point, among the states within 0.1 eV of the edge.", "Values are capped at 50 mₑ. A heavier mass is only rough, and the interpolation's noise can make it far too light.", "Coordinates of k are in the reciprocal axes of the conventional cell.", "The remaining notes are on the crystal's structure and ground state.", "In a crystal of molecules, the gap in r²SCAN+rVV10 was typically 35 to 45% narrower than by G₀W₀ in our tests."], "caution": "Some of these results are doubtful; see the notes after them.", "structure": {"cell": {"a": 7.939, "b": 5.218, "c": 10.746, "beta": 109.43}, "sites": [["C", "2a", 0.0134, 0, 0.2075], ["C", "2a", 0.1151, 0.1756, 0.1464], ["C", "2a", 0.1592, 0.6128, 0.7848], ["C", "2a", 0.1806, 0.5524, 0.5586], ["C", "2a", 0.2244, 0.4664, 0.6885], ["C", "2a", 0.2412, 0.4224, 0.4688], ["C", "2a", 0.2772, 0.0591, 0.1261], ["C", "2a", 0.3279, 0.2458, 0.7268], ["C", "2a", 0.3468, 0.2046, 0.5083], ["C", "2a", 0.3894, 0.1161, 0.6372], ["H", "2a", 0.0105, 0.3156, 0.8443], ["H", "2a", 0.103, 0.9576, 0.3076], ["H", "2a", 0.1002, 0.7242, 0.5285], ["H", "2a", 0.1332, 0.8117, 0.7503], ["H", "2a", 0.2081, 0.4936, 0.3686], ["H", "2a", 0.2301, 0.9156, 0.0471], ["H", "2a", 0.3238, 0.3675, 0.0333], ["H", "2a", 0.3645, 0.1783, 0.828], ["H", "2a", 0.354, 0.9531, 0.2147], ["H", "2a", 0.4039, 0.6613, 0.9093], ["H", "2a", 0.3986, 0.1049, 0.4402], ["H", "2a", 0.4717, 0.9471, 0.6696], ["O", "2a", 0.0741, 0.3979, 0.1176], ["O", "2a", 0.2866, 0.6115, 0.9147], ["O", "2a", 0.3917, 0.2418, 0.0994]], "relaxed_in": "r²SCAN+rVV10", "starting_structure": "a measured one from the Crystallography Open Database"}, "values": {"electron_mass_mₑ": 4.1, "electron_masses_by_direction_mₑ": {"at 11° from c": 2.7, "along b": 3.8, "at 11° from the normal to the bc plane": 10}, "electron_density_of_states_mass_mₑ": 5.1, "effective_density_of_conduction_states_at_300_K_per_cm3": 2.9e+20, "conduction_bottom_at": "near k = (0.32, 0, −0.63)", "distance_to_the_next_conduction_band_eV": 0.04, "hole_mass_mₑ": 11, "hole_masses_by_direction_mₑ": {"along b": 4.5, "at 20° from [10−1]": 34, "at 2° from [101]": "over 50"}, "hole_density_of_states_mass_mₑ": 14, "effective_density_of_valence_states_at_300_K_per_cm3": 1.3e+21, "valence_top_at": "zone-boundary point k = (0.5, 0.5, −0.5)", "distance_to_the_next_valence_band_eV": 0.0}, "ground_state": {"method": "r²SCAN+rVV10", "program": "dft", "energy_above_hull_meV_per_atom": 178, "magnetic_order": "none"}, "notes_on_the_results": {"notes": ["Holes, whose edge lies at the zone-boundary point k = (0.5, 0.5, −0.5): 4.45 mₑ along b, 34.1 at 20° from [10−1] and 110 at 2° from [101], with a harmonic mean of 11.4. Their density-of-states mass, with all bands and valleys, is 13.9 mₑ. Two bands meet at the edge, to within 5 meV.", "HSE06 puts the conduction bottom at zone-boundary point k = (0.5, 0, −0.5), so the electrons' masses may differ from these.", "HSE06 puts the valence top at zone-boundary point k = (0, 0.5, 0.5), so the holes' masses may differ from these.", "The remaining notes are on the crystal's structure and ground state.", "Its volume ends 8% smaller than in the measured structure from which it began. The calculation leaves out thermal and zero-point expansion."], "on_the_method": {"known_error": "We have no test on crystals of molecules or on bands as narrow as its electrons' and holes', whose masses depend strongly on the functional, and whose real carriers often hop as small polarons."}}, "run_times": {"this_property": ["r²SCAN+rVV10 single point with band energies, 6 runs (50 atoms, 24 k-points): from 8 s (bands at 2 k-points) to 81 s (bands at 320 k-points) on 16 vCPUs (Intel Xeon), summing to 4.2 min.", "BoltzTraP2, band interpolation and Boltzmann transport (50 atoms, 10 bands, 405 irreducible k-points): 4 s on 4 vCPUs (AMD EPYC).", "Together these used 67 vCPU-minutes."]}}